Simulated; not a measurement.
{"molecule": "WMe6", "what": "How hexamethyltungsten ionises, takes up an electron and breaks into ions, in the gas", "formula": "C6H18W", "ligands": {"Me": "methyl"}, "about": "Each species is calculated as one molecule in vacuum, in its lowest form found. Molecules are chosen to fill series, and some have never been made.", "series": ["The ions of WX6, in the gas", "The ions of WMeₙ, in the gas", "Ions by the loss of X from WX6, in the gas", "Ions by the loss of Me from WMeₙ, in the gas"], "method": {"program": "PySCF 2.15.1, with density fitting. Our own code converges most of its orbitals, by direct minimisation, moves the atoms, and does some of its sums in a faster order.", "structures": "Relaxed in ωB97X-D3(BJ) and def2-TZVP (def2-SVP on C and H past 12 atoms), with core potentials beyond Kr, and with diffuse s and p functions for an anion. Differences of its forces gave the harmonic vibrations. Hirshfeld's charges and spins rest on spherical, spin-restricted Hartree–Fock atoms in their ground configurations, with fractional fillings.", "search": "A neutral's shapes, conformers and spins were searched with the learned potential OrbMol-v2, and then with DFT. Each ion was relaxed in its likely spins, first in def2-SVP, from the neutral's structure, from forms that the potential proposed and, with up to 8 atoms, from stretched and bent ones. It's the lowest form that any start reached, even if its bonds changed. Other isomers weren't searched for, and may lie lower.", "energies": "Differences of single points on those structures, with all electrons and scalar relativity (X2C), in x2c-TZVPPall with diffuse s, p and d functions (on H, x2c-TZVPall with a diffuse s). Each electronic state is the lowest found in ωB97X-D3(BJ), and the other methods start from it. Open shells are unrestricted, and so is a singlet where that was found to lower it. The main method is ωB97M-V, whose VV10 term is added after convergence, and B2GP-PLYP is a double hybrid. Each species has the spin that is lowest in ωB97M-V, unless all three other functionals put another lower. PBE0, and r²SCAN more so, tend to spread a hole or an extra electron too widely, which makes such ions too stable. An anion counts only if it holds its electron, in ωB97M-V and at its own structure, since the energy of one that doesn't depends on the basis.", "CCSD(T)": "On BHandHLYP's determinant of the same state, in x2c-QZVPPall with diffuse s to f functions (on H, x2c-TZVPPall with diffuse s and p). The empty orbitals are cut to the natural ones with fillings over about 10⁻⁴, and MP2 adds the rest. The valence is correlated, with the outer core of groups 1 to 12 and the filled d shell of groups 13 and 14. It isn't extrapolated to a complete basis.", "shared_terms": "Every method's value includes the same spin–orbit shift, from two-component X2C with Boettger's screening, in a split-valence basis, with 30% exact and 70% non-collinear Slater exchange, whose spin part is scaled where a transition metal's spin would otherwise change. In tests that scaling itself lowered a state by up to 0.14 eV (2% of an ionisation energy), and which states had it isn't recorded. The shift can also miss much of a degenerate level's lowering, which matters most in small radicals of heavy metals. Adiabatic values and thresholds are for 0 K, with the same unscaled zero-point energies. Vertical ones have none. An affinity is positive where the anion lies below the neutral.", "neutrals_whose_search_was_refined_in_PBE0-D3(BJ)_in_dft": ["WMe6", "WMe5", "CH3"]}, "checks_against_measurements": ["On 24 measured vertical ionisation energies of transition metals' compounds (d⁰ and d¹⁰ halides and oxides, metallocenes and two carbonyls), ωB97M-V is off by a mean of 0.22 eV (2.3%), which passes the limit of 5% that was set beforehand, as do its trends. It had no case like this one, so this counts as unchecked.", "On 23 measured adiabatic ionisation energies of transition metals' compounds (small oxides, carbonyls, Cp compounds and three monofluorides), ωB97M-V is off by a mean of 0.22 eV (2.9%), which passes the limit of 5% that was set beforehand, as do its trends. It had no case like this one, so this counts as unchecked.", "On 36 measured adiabatic electron affinities of transition metals' compounds (mostly oxides and carbonyls, with only two halides), ωB97M-V is off by a mean of 0.20 eV (9.8%), which passes the limit of 12% that was set beforehand, as do its trends. It had no case like this one, so this counts as unchecked.", "On 14 measured vertical detachment energies (two thirds of them of metal halides' closed-shell anions), ωB97M-V is off by a mean of 0.13 eV (2.7%), but that is too few to judge. It gave no value for 1 more. Its mean signed error is -2.0%, and its largest is 0.22 eV. Its differences between related molecules are 17% off, and 5 of the 5 that are clearly not zero have the right sign. The other methods' mean errors are PBE0-D3(BJ) 11.1% on 14, r²SCAN-D4 15.0% on 14, B2GP-PLYP-D3(BJ) 5.4% on 14, CCSD(T) 1.2% on 14.", "On 16 measured thresholds of dissociative ionisation (of halomethanes, three hydrides and three carbonyls), ωB97M-V is off by a mean of 0.25 eV (2.1%), which passes the limit of 3% that was set beforehand, as do its trends. It had no case like this one, so this counts as unchecked.", "Vertical affinities and the other thresholds have no check of their own."], "check_of_the_search": "120 of these molecules, of up to 25 atoms, were drawn at random and calculated again from other starts, with twice the search. Of 63 main-group ones, 59 kept their ionisation energies and adiabatic affinity within 0.05 eV (about 0.5% of an ionisation energy), and in 1 a value changed by over 0.2 eV or only one search found the ion. Of 57 with a transition metal, 54 kept their ionisation energies and adiabatic affinity within 0.05 eV (about 0.5% of an ionisation energy), and in none a value changed by over 0.2 eV or only one search found the ion.", "check_in_a_second_code": "Psi4 1.11 repeated ωB97M-V's single points for 56 small molecules drawn at random, from its own first guess and with no search for the electronic state. Of 99 adiabatic ionisation energies and affinities, 88 agree within 0.02 eV (about 0.2% of an ionisation energy, or 1% of an affinity), and 9 differ by over 0.1 eV. In 8 of those Psi4's total energies are the higher, as they would be if it stopped in a higher state. The median difference is 0.3 meV. ", "ionisation": {"vertical_ionisation_energy": {"eV": {"ωB97M-V": 8.79, "PBE0-D3(BJ)": 8.45, "r²SCAN-D4": 8.25, "B2GP-PLYP-D3(BJ)": 8.63, "CCSD(T)": 8.74}, "agreement": "They agree on its sign, and span 0.54 eV (6% of ωB97M-V's).", "of_which_eV": {"spin–orbit": -0.04}}, "adiabatic_ionisation_energy": {"the_ion_is": "rearranged", "eV": {"ωB97M-V": 5.87, "PBE0-D3(BJ)": 5.77, "r²SCAN-D4": 5.88, "B2GP-PLYP-D3(BJ)": 6.04, "CCSD(T)": 6.15}, "agreement": "They agree on its sign, and span 0.38 eV (6% of ωB97M-V's).", "of_which_eV": {"zero-point": -0.06, "spin–orbit": -0.03}}, "the_ion's_relaxation_from_the_neutral's_structure_in_ωB97M-V_eV": -2.87, "the_orbital_that_is_emptied_in_ωB97M-V": {"percent_on": {"C 2p": 74, "W 5d": 9, "H 1s": 6, "C 2s": 6}, "rms_radius_Å": 2.2, "without_that_electron_it_is_a": "doublet"}, "notes": ["WMe6⁺ has 1 stretched or broken W–C bond (4.08 Å) and 1 new C–C contact at a bonding distance (1.52 Å).", "A spectrum is unlikely to show the adiabatic value, since that form is so unlike the neutral, and a barrier may lie between them.", "In the search's def2-SVP, the lowest form with the neutral's bonds is a doublet 2.3 eV higher, which may not be a minimum."]}, "attachment": {"vertical_electron_affinity": {"eV": {"ωB97M-V": 1.13, "PBE0-D3(BJ)": 0.99, "r²SCAN-D4": 0.88, "B2GP-PLYP-D3(BJ)": 0.98}, "agreement": "They agree on its sign, and span 0.25 eV (22% of ωB97M-V's).", "no_value": {"CCSD(T)": "Its run crashed, or ran out of time or memory."}, "of_which_eV": {"spin–orbit": 0.0}}, "adiabatic_electron_affinity": {"eV": {"ωB97M-V": 1.66, "PBE0-D3(BJ)": 1.48, "r²SCAN-D4": 1.4, "B2GP-PLYP-D3(BJ)": 1.49, "CCSD(T)": 1.65}, "agreement": "They agree on its sign, and span 0.26 eV (16% of ωB97M-V's).", "of_which_eV": {"zero-point": 0.14, "spin–orbit": -0.02}}, "anion's_vertical_detachment_energy": {"eV": {"ωB97M-V": 1.76, "PBE0-D3(BJ)": 1.62, "r²SCAN-D4": 1.52, "B2GP-PLYP-D3(BJ)": 1.63, "CCSD(T)": 1.77}, "agreement": "They agree on its sign, and span 0.25 eV (14% of ωB97M-V's).", "of_which_eV": {"spin–orbit": -0.02}}, "the_ion's_relaxation_from_the_neutral's_structure_in_ωB97M-V_eV": -0.41, "the_extra_electron's_orbital_in_the_relaxed_anion_in_ωB97M-V": {"percent_on": {"W 5d": 86, "H 1s": 10}, "rms_radius_Å": 1.5, "without_that_electron_it_is_a": "singlet"}}, "breaking": {"a_threshold_is": "The least energy that an electron has to bring, for two parts at rest in their lowest forms. An ion can appear later than that, since no barrier or rate of breaking is calculated, and attachment happens only at the molecule's resonances, which aren't calculated either. A negative threshold means that the step gives out energy. To break a bond into neutrals or an ion pair, an electron usually has to excite the molecule first, which can take several eV more than the energy given. Only the breaks that are listed were calculated, and another, such as one within a ligand or the loss of H2 or HX, may need less.", "breaks": [{"parts": [{"species": "WMe5", "name": "pentamethyltungsten", "spins": {"WMe5": "doublet", "WMe5⁺": "singlet", "WMe5⁻": "triplet"}, "in_ωB97M-V_eV": {"adiabatic ionisation energy": 6.59, "adiabatic electron affinity": 1.02}}, {"species": "CH3", "name": "methyl radical", "spins": {"CH3": "doublet", "CH3⁺": "singlet", "CH3⁻": "singlet"}, "in_ωB97M-V_eV": {"adiabatic ionisation energy": 9.74, "adiabatic electron affinity": 0.05}}], "thresholds": [{"bond dissociation energy at 0 K": "WMe6 → WMe5 + CH3", "eV": {"ωB97M-V": 1.51, "PBE0-D3(BJ)": 1.44, "r²SCAN-D4": 1.37, "B2GP-PLYP-D3(BJ)": 1.55, "CCSD(T)": 1.57}, "agreement": "They agree on its sign, and span 0.20 eV (13% of ωB97M-V's).", "of_which_eV": {"zero-point": -0.3, "spin–orbit": 0.01}}, {"dissociative ionisation": "e⁻ + WMe6 → WMe5⁺ + CH3 + 2 e⁻", "eV": {"ωB97M-V": 8.1, "PBE0-D3(BJ)": 7.89, "r²SCAN-D4": 7.73, "B2GP-PLYP-D3(BJ)": 8.01, "CCSD(T)": 8.19}, "agreement": "They agree on its sign, and span 0.46 eV (6% of ωB97M-V's).", "of_which_eV": {"zero-point": -0.24, "spin–orbit": -0.01}, "dissociation_energy_of_WMe6⁺_into_these_in_ωB97M-V_eV": 2.23}, {"dissociative ionisation": "e⁻ + WMe6 → WMe5 + CH3⁺ + 2 e⁻", "eV": {"ωB97M-V": 11.24, "PBE0-D3(BJ)": 11.43, "r²SCAN-D4": 11.53, "B2GP-PLYP-D3(BJ)": 11.33, "CCSD(T)": 11.38}, "agreement": "They agree on its sign, and span 0.29 eV (3% of ωB97M-V's).", "of_which_eV": {"zero-point": -0.25, "spin–orbit": 0.01}, "dissociation_energy_of_WMe6⁺_into_these_in_ωB97M-V_eV": 5.38}, {"dissociative attachment": "e⁻ + WMe6 → WMe5⁻ + CH3", "eV": {"ωB97M-V": 0.48, "PBE0-D3(BJ)": 0.64, "r²SCAN-D4": 0.66, "B2GP-PLYP-D3(BJ)": 0.74, "CCSD(T)": 0.6}, "agreement": "They agree on its sign, and span 0.26 eV (54% of ωB97M-V's).", "of_which_eV": {"zero-point": -0.44, "spin–orbit": 0.0}, "dissociation_energy_of_WMe6⁻_into_these_in_ωB97M-V_eV": 2.15}, {"dissociative attachment": "e⁻ + WMe6 → WMe5 + CH3⁻", "eV": {"ωB97M-V": 1.45, "PBE0-D3(BJ)": 1.51, "r²SCAN-D4": 1.5, "B2GP-PLYP-D3(BJ)": 1.6, "CCSD(T)": 1.52}, "agreement": "They agree on its sign, and span 0.15 eV (10% of ωB97M-V's).", "of_which_eV": {"zero-point": -0.33, "spin–orbit": 0.01}, "dissociation_energy_of_WMe6⁻_into_these_in_ωB97M-V_eV": 3.12}, {"ion pair": "e⁻ + WMe6 → WMe5⁺ + CH3⁻ + e⁻", "eV": {"ωB97M-V": 8.04, "PBE0-D3(BJ)": 7.96, "r²SCAN-D4": 7.86, "B2GP-PLYP-D3(BJ)": 8.06, "CCSD(T)": 8.14}, "agreement": "They agree on its sign, and span 0.28 eV (3% of ωB97M-V's).", "of_which_eV": {"zero-point": -0.28, "spin–orbit": -0.01}}]}], "notes": ["In ωB97M-V the lowest dissociative ionisation here is e⁻ + WMe6 → WMe5⁺ + CH3 + 2 e⁻, at 8.10 eV. It's the lowest in the other methods too.", "In ωB97M-V the lowest dissociative attachment here is e⁻ + WMe6 → WMe5⁻ + CH3, at 0.48 eV. It's the lowest in the other methods too."]}, "structures": [{"species": "WMe6", "spin": "singlet", "in_ωB97X-D3(BJ)": {"parts": [{"part": "W", "count": 1, "Hirshfeld_charge_e": 0.64}, {"part": "Me", "count": 3, "distances_Å": {"W–C": 2.132}, "Hirshfeld_charge_e": -0.1}, {"part": "Me", "count": 3, "distances_Å": {"W–C": 2.17}, "Hirshfeld_charge_e": -0.11}], "angles_degrees": {"C–W–C": [77, 93, 130, 136]}, "zero_point_energy_eV": 5.95, "atoms_Å": "W 0.000 0.000 0.000; C 1.623 1.083 0.857; H 2.565 0.524 0.727; H 1.703 2.017 0.272; H 1.515 1.346 1.919; C -1.203 1.748 -0.200; H -2.134 1.625 -0.771; H -0.570 2.491 -0.718; H -1.451 2.154 0.795; C 0.781 0.183 -1.975; H -0.025 0.053 -2.716; H 1.150 1.221 -2.057; H 1.604 -0.500 -2.227; C -1.949 -0.670 0.678; H -2.355 0.041 1.417; H -2.596 -0.626 -0.217; H -2.006 -1.683 1.095; C 0.491 -1.170 1.760; H -0.039 -2.122 1.884; H 0.240 -0.519 2.617; H 1.576 -1.362 1.795; C -0.086 -2.036 -0.746; H -0.566 -2.052 -1.739; H 0.968 -2.337 -0.880; H -0.578 -2.777 -0.105"}}, {"species": "WMe6⁺", "spin": "doublet", "⟨S²⟩_in_ωB97M-V": 0.75, "starts_relaxed": {"by the learned potential": 15, "by DFT": 4}, "in_ωB97X-D3(BJ)": {"parts": [{"part": "W", "count": 1, "Hirshfeld_charge_e": 0.75, "Hirshfeld_spin": 0.83}, {"part": "Me", "count": 2, "distances_Å": {"W–C": 2.044}, "Hirshfeld_charge_e": 0.05, "Hirshfeld_spin": 0.05}, {"part": "Me", "count": 1, "distances_Å": {"W–C": 2.055}, "Hirshfeld_charge_e": 0.04, "Hirshfeld_spin": 0.02}, {"part": "Me", "count": 1, "distances_Å": {"W–C": 3.263}, "Hirshfeld_charge_e": 0.06, "Hirshfeld_spin": 0.01}, {"part": "Me", "count": 1, "distances_Å": {"W–C": 2.055}, "Hirshfeld_charge_e": 0.02, "Hirshfeld_spin": 0.05}, {"part": "Me", "count": 1, "distances_Å": {"W–C": 4.084}, "Hirshfeld_charge_e": 0.05, "Hirshfeld_spin": 0.0}], "angles_degrees": {"C–W–C": [20, 67, 69, 76, 77, 80, 97, 100, 102, 105, 111, 116, 119, 163, 176]}, "zero_point_energy_eV": 5.894, "atoms_Å": "W 0.000 0.000 0.000; C 1.426 1.381 0.489; H 2.371 0.820 0.337; H 1.437 2.266 -0.171; H 1.385 1.691 1.547; C -1.688 1.140 0.267; H -2.508 0.493 0.628; H -1.997 1.651 -0.661; H -1.483 1.894 1.049; C 0.554 -0.556 -1.898; H 0.336 -1.637 -2.006; H -0.037 -0.014 -2.658; H 1.632 -0.399 -2.077; C -2.422 -2.068 -0.709; H -2.384 -2.049 0.392; H -1.862 -1.200 -1.118; H -3.466 -1.878 -0.999; C 0.272 -1.538 1.336; H -0.063 -2.514 0.945; H -0.369 -1.288 2.206; H 1.319 -1.618 1.678; C -1.899 -3.381 -1.282; H -1.945 -3.383 -2.382; H -0.855 -3.581 -0.988; H -2.503 -4.228 -0.925"}}, {"species": "WMe6⁻", "spin": "doublet", "⟨S²⟩_in_ωB97M-V": 0.76, "starts_relaxed": {"by the learned potential": 15, "by DFT": 2}, "in_ωB97X-D3(BJ)": {"parts": [{"part": "W", "count": 1, "Hirshfeld_charge_e": 0.49, "Hirshfeld_spin": 0.85}, {"part": "Me", "count": 6, "distances_Å": {"W–C": 2.19}, "Hirshfeld_charge_e": -0.25, "Hirshfeld_spin": 0.03}], "angles_degrees": {"C–W–C": [79, 84, 131, 132, 137]}, "zero_point_energy_eV": 5.807, "atoms_Å": "W 0.000 0.000 0.000; C 1.640 1.264 0.713; H 2.578 0.706 0.519; H 1.708 2.229 0.178; H 1.611 1.465 1.800; C -1.048 1.901 -0.287; H -2.034 1.798 -0.775; H -0.453 2.645 -0.848; H -1.237 2.315 0.724; C 0.835 0.413 -1.982; H -0.004 0.333 -2.702; H 1.257 1.431 -2.071; H 1.600 -0.316 -2.306; C -2.028 -0.522 0.642; H -2.497 0.233 1.299; H -2.648 -0.573 -0.276; H -2.085 -1.507 1.140; C 0.610 -1.061 1.816; H 0.149 -2.061 1.911; H 0.264 -0.449 2.673; H 1.705 -1.166 1.926; C -0.007 -1.997 -0.900; H -0.383 -2.017 -1.939; H 1.049 -2.332 -0.938; H -0.572 -2.738 -0.306"}}], "run_times": ["ωB97X-D3(BJ) relaxations of a neutral species, with its vibrations, and its single points in four functionals and with spin–orbit coupling, and its ions at that structure, its Hartree–Fock orbitals and its dipole in small fields, in PySCF, 2 runs (21 to 25 atoms): 1,705 to 1,890 s each on 8 vCPUs (AMD EPYC).", "CCSD(T) in a quadruple-zeta basis, in PySCF, 10 runs (21 to 25 atoms): 629 to 15,113 s each on 32 vCPUs (AMD EPYC, Intel Xeon).", "CCSD(T) in a quadruple-zeta basis, in PySCF, with no result as it ran out of memory, 2 runs: 3,736 to 4,453 s each on 32 vCPUs (AMD EPYC).", "CCSD(T) in a quadruple-zeta basis, in PySCF, with no result as it passed its time limit: 21,604 s on 60 vCPUs (AMD EPYC).", "search over the ions' shapes, conformers and spins, with the learned potential OrbMol-v2, 3 runs (4 to 25 atoms): 24 to 184 s each on 4 vCPUs (AMD EPYC).", "ωB97X-D3(BJ) relaxations of a cation, with its vibrations, and its single points in four functionals and with spin–orbit coupling, in PySCF, 2 runs (21 to 25 atoms): 1,796 to 2,613 s each on 8 vCPUs (AMD EPYC).", "ωB97X-D3(BJ) relaxations of an anion, with its vibrations, and its single points in four functionals and with spin–orbit coupling, in PySCF, 2 runs (21 to 25 atoms): 1,604 to 2,208 s each on 8 vCPUs (AMD EPYC).", "CCSD(T) in a quadruple-zeta basis, in PySCF (25 atoms): 21,328 s on 60 vCPUs (AMD EPYC).", "ωB97X-D3(BJ) relaxations of a neutral species, with its vibrations, and its single points in four functionals and with spin–orbit coupling, and its ions at that structure, its Hartree–Fock orbitals and its dipole in small fields, in PySCF (4 atoms): 35 s on 4 vCPUs (AMD EPYC).", "CCSD(T) in a quadruple-zeta basis, in PySCF, 3 runs (4 atoms): 9 to 14 s each on 4 vCPUs (AMD EPYC).", "ωB97X-D3(BJ) relaxations of a cation, with its vibrations, and its single points in four functionals and with spin–orbit coupling, in PySCF (4 atoms): 17 s on 4 vCPUs (AMD EPYC).", "ωB97X-D3(BJ) relaxations of an anion, with its vibrations, and its single points in four functionals and with spin–orbit coupling, in PySCF (4 atoms): 29 s on 4 vCPUs (AMD EPYC)."]}